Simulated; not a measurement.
{"formula": "Zr2IrSi2", "space_group": "P4/mbm", "property": "optical response and colour of a metal", "method": {"name": "r²SCAN", "program": "dft", "known_error": "In our tests on 21 metals, its reflectance near 633 nm missed the measured one by 4 percentage points in the median, but by 19 to 28 in copper, TiN and AuAl₂, and in an earlier test by 38 in VN."}, "notes": ["The spectrum is that of independent particles, without local fields or spin–orbit coupling. The free electrons' damping isn't calculated, but taken as 0.1 eV. The transitions between bands are smeared by 0.1 eV, and their lifetimes, which would smooth peaks and dips, are left out.", "A reflectance is a flat surface's at normal incidence, and the colour is that of its mirror reflection in daylight. They and ε are means over polarisations. The film is free-standing and has that mean ε, and the sunlight is AM1.5G. The sphere is far smaller than the wavelength, and a value for a range is a mean over photon energy.", "The lowest plasmon is taken as the first energy at which ε₁ rises through zero with an ε₂ under 2, or under 5 if that zero is sharp. The strongest peak of energy loss can lie far higher. Over 8 eV ε₁ often grazes zero, so the plasmon can be many eV wide, and another zero could have counted. Its energy hasn't been tested against measurement."], "structure": {"cell": {"a": 6.262, "c": 4.238}, "sites": [["Zr", "4g", 0.1689, 0.6689, 0], ["Ir", "2b", 0, 0, 0.5], ["Si", "4h", 0.3646, 0.8646, 0.5]], "relaxed_in": "r²SCAN", "starting_structure": "a calculated one from the Alexandria database"}, "values": {"unscreened_plasma_energy_of_free_electrons_eV": 2.29, "least_unscreened_plasma_energy_over_polarisations_eV": 1.74, "polarisation_of_plasmon_and_onset": "along c", "lowest_plasmon_eV": 19.32, "interband_onset_eV": null, "reflectance_percent": {"450 nm": 49, "550 nm": 49, "633 nm": 50, "650 nm": 50}, "permittivity_at_633_nm": {"ε1": 17, "ε2": 21}, "interband_ε2": {"0.5 eV": 3.3, "0.75 eV": 13, "1 eV": 15, "1.25 eV": 18, "1.5 eV": 19, "2 eV": 22, "3 eV": 20, "5 eV": 10}, "colour_CIELAB": {"L*": 76, "a*": 0, "b*": 0, "C*": 0}, "sunlight_absorbed_by_an_opaque_piece_percent": 51, "daylight_through_a_10_nm_film_percent": 19, "width_of_hyperbolic_range_eV": 0.1, "absorption_of_a_small_sphere_in_water_um2_per_um3": {"400 to 700 nm": 9.3, "700 to 1350 nm": 3.0}, "mean_interband_ε2_from_800_to_2500_nm": 15}, "ground_state": {"method": "r²SCAN", "program": "dft", "energy_above_hull_meV_per_atom": 13, "magnetic_order": "none"}, "notes_on_the_results": {"notes": ["The free electrons' plasma energy is 2.29 eV (1.7 across c and 3.1 along c). The plasmon is given for light polarised along c, where the crystal conducts best. That polarisation's ε₁ first rises through zero at 0.55 eV, but with an ε₂ of 9.5 that is too damped to count as a plasmon. The lowest zero that is sharp, or has little loss, is the plasmon at 19.32 eV.", "Up to 8 eV, the mean ε₂ of the transitions between bands has local peaks of 23 at 2.4 eV and 12 at 6.3 eV. For light polarised along c, the ε₂ of the transitions between bands is already over 1 at 0.3 eV, the lowest energy that is looked at, so no onset is given. A clear window, in which it stays under 1 just above the plasmon, is looked for only where the plasmon lies under 5 eV.", "At 633 nm, depending on the polarisation, it reflects 53% across c and 45% along c, a contrast of 8 points.", "The absorption of a small sphere of it in water has no strong, clear peak between 0.5 and 5 eV, but rises to 42 μm² per μm³ by 5 eV. The sphere's plasmon needs ε₁ near −3.5 and a small ε₂.", "From 0.38 eV to 0.48 eV the crystal is hyperbolic: ε₁ is negative for one polarisation and positive for another, and in both larger in size than ε₂. The loss matters least at 0.41 eV, where ε is 14 + 7.7i across c and −26 + 16i along c. Its lower end is set by the positive ε₁, and just beyond it ε is 9.5 + 9.8i across c. Its upper end is set by the negative ε₁, and just beyond it ε is −9.3 + 11i along c."]}, "run_times": {"this_property": ["r²SCAN single point with independent-particle optics (10 atoms, 350 k-points, 175-point k-mesh for the optics, 130 bands, k·p interpolation between the k-points): 45 s on 4 vCPUs (AMD EPYC)."]}}